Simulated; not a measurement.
{"series": "W((CH3)3CN)(N(CH3)2)2* → W(N(CH3)2)2* + (CH3)3CN*, on the clean faces of conductors", "what_changes": "the face", "about": "These values are gathered from the members' own records, and the series may have further members that aren't given here. A pair of members is compared in the methods that have both. The methods disagree on it if two put it in opposite orders, each by more than any stated margin, and it's otherwise too close to tell if one is within that margin. Signs are counted likewise. A percentage is null where the mean size is within the margin. Agreement between methods doesn't show that they're right.", "quantities": [{"quantity": "the reaction's energy, in eV", "methods_and_checks": ["Plane-wave PAW DFT. rev-vdW-DF2 made the structures and vibrations, from starts that learned potentials proposed, and r²SCAN+rVV10, optB88-vdW and RPBE are single points on those structures. optB88-vdW is close kin to rev-vdW-DF2, so their agreement shows little, and RPBE has no dispersion, so it binds large fragments too weakly. A star marks what is adsorbed. Each fragment is alone in its cell on a clean face, where a film that grows is crowded and rough. Energies are electronic, with no zero-point energy unless they say so. Against 9 binding energies of H, O and small molecules on Ru, Rh and Ir, derived from measurements, the mean absolute error was 0.33 eV (29% of the mean size) in rev-vdW-DF2, 0.49 (43%) in r²SCAN+rVV10, 0.33 (29%) in optB88-vdW and 0.29 (25%) in RPBE. In rev-vdW-DF2, all of them were too strong. RPBE's error is mostly that of NH₃ and two alkanes, which it binds too weakly or not at all. In rev-vdW-DF2, 7 differences between them of over 0.2 eV (0.61 on average) were 25% off, and 100% had the right sign. So rev-vdW-DF2 missed our pass mark (0.2 eV and 25%, with differences under 50% off and 85% right in sign). Trends between faces are barely tested. No measured case had a halogen, a precursor or a large ligand, or was on Mo or a compound. In all 26 whole reactions that were checked against tabulated enthalpies (of metal halides, carbonyls and RuO₄), all four methods put the way from the gaseous precursor to the film too far uphill, by a mean 1.6 to 1.9 eV a molecule (47% to 57% of the mean size). Their spread doesn't show this error, and how it's shared among the steps is unknown."], "members": [{"member": "W(110)", "rev-vdW-DF2": -1.22, "r²SCAN+rVV10": -1.33, "optB88-vdW": -1.21, "RPBE": -1.25}, {"member": "tetragonal WSi₂(112)", "rev-vdW-DF2": -0.32, "r²SCAN+rVV10": -0.33, "optB88-vdW": -0.27, "RPBE": -0.07}], "agreement": {"margin": 0.05, "all methods but RPBE": {"on_each_member's_sign": {"agree": 2, "disagree": 0}, "on_each_pair's_order": {"agree": 1, "disagree": 0}}, "all methods": {"on_each_member's_sign": {"agree": 2, "disagree": 0}, "on_each_pair's_order": {"agree": 1, "disagree": 0}}, "r²SCAN+rVV10 against rev-vdW-DF2": {"on_each_member's_sign": {"agree": 2, "disagree": 0}, "on_each_pair's_order": {"agree": 1, "disagree": 0}, "mean_difference": -0.06, "mean_absolute_difference_as_percent_of_the_mean_size": 7.8, "mean_absolute_difference_in_changes_between_members_as_percent_of_their_mean_size": 11.1}, "optB88-vdW against rev-vdW-DF2": {"on_each_member's_sign": {"agree": 2, "disagree": 0}, "on_each_pair's_order": {"agree": 1, "disagree": 0}, "mean_difference": 0.03, "mean_absolute_difference_as_percent_of_the_mean_size": 3.9, "mean_absolute_difference_in_changes_between_members_as_percent_of_their_mean_size": 4.4}, "RPBE against rev-vdW-DF2": {"on_each_member's_sign": {"agree": 2, "disagree": 0}, "on_each_pair's_order": {"agree": 1, "disagree": 0}, "mean_difference": 0.11, "mean_absolute_difference_as_percent_of_the_mean_size": 18.2, "mean_absolute_difference_in_changes_between_members_as_percent_of_their_mean_size": 31.1}}}, {"quantity": "the barrier, as the rise from the reactants to the highest of them, the top and the products, in eV", "methods_and_checks": ["Plane-wave PAW DFT. rev-vdW-DF2 made the structures and vibrations, from starts that learned potentials proposed, and r²SCAN+rVV10, optB88-vdW and RPBE are single points on those structures. optB88-vdW is close kin to rev-vdW-DF2, so their agreement shows little, and RPBE has no dispersion, so it binds large fragments too weakly. A star marks what is adsorbed. Each fragment is alone in its cell on a clean face, where a film that grows is crowded and rough. Energies are electronic, with no zero-point energy unless they say so. Against 15 barriers of small molecules on Ru, Rh, Ir and NiAl, derived from measurements (three are those of functionals that match molecular beams, one of them RPBE), the mean absolute error was 0.41 eV (46% of the mean size) in rev-vdW-DF2, 0.50 (55%) in r²SCAN+rVV10, 0.35 (39%) in optB88-vdW and 0.16 (18%) in RPBE. On average rev-vdW-DF2 put the 7 from the gas 0.56 eV (77%) too low, the 5 splittings on the surface 0.29 eV (31%) too low and the 3 recombinations 0.28 eV (22%) too high. In rev-vdW-DF2, 29 differences between them of over 0.2 eV (0.87 on average) were 58% off, and 86% had the right sign. So rev-vdW-DF2 missed our pass mark (0.2 eV and 25%, with differences under 50% off and 85% right in sign). RPBE met it. Trends between faces are barely tested. No measured case had a halogen, a precursor or a large ligand, or was on Mo or a silicide. In all 26 whole reactions that were checked against tabulated enthalpies (of metal halides, carbonyls and RuO₄), all four methods put the way from the gaseous precursor to the film too far uphill, by a mean 1.6 to 1.9 eV a molecule (47% to 57% of the mean size). Their spread doesn't show this error, and how it's shared among the steps is unknown."], "members": [{"member": "W(110)", "rev-vdW-DF2": 1.0, "r²SCAN+rVV10": 1.09, "optB88-vdW": 1.0, "RPBE": 1.37}, {"member": "tetragonal WSi₂(112)", "rev-vdW-DF2": 1.17, "r²SCAN+rVV10": 1.24, "optB88-vdW": 1.18, "RPBE": 1.35}], "agreement": {"margin": 0.05, "all methods but RPBE": {"on_each_member's_sign": {"agree": 2, "disagree": 0}, "on_each_pair's_order": {"agree": 1, "disagree": 0}}, "all methods": {"on_each_member's_sign": {"agree": 2, "disagree": 0}, "on_each_pair's_order": {"agree": 0, "disagree": 0, "too_close_to_tell": 1}}, "r²SCAN+rVV10 against rev-vdW-DF2": {"on_each_member's_sign": {"agree": 2, "disagree": 0}, "on_each_pair's_order": {"agree": 1, "disagree": 0}, "mean_difference": 0.08, "mean_absolute_difference_as_percent_of_the_mean_size": 7.4, "mean_absolute_difference_in_changes_between_members_as_percent_of_their_mean_size": 11.8}, "optB88-vdW against rev-vdW-DF2": {"on_each_member's_sign": {"agree": 2, "disagree": 0}, "on_each_pair's_order": {"agree": 1, "disagree": 0}, "mean_difference": 0.005, "mean_absolute_difference_as_percent_of_the_mean_size": 0.5, "mean_absolute_difference_in_changes_between_members_as_percent_of_their_mean_size": 5.9}, "RPBE against rev-vdW-DF2": {"on_each_member's_sign": {"agree": 2, "disagree": 0}, "on_each_pair's_order": {"agree": 0, "disagree": 0, "too_close_to_tell": 1}, "mean_difference": 0.275, "mean_absolute_difference_as_percent_of_the_mean_size": 25.3, "mean_absolute_difference_in_changes_between_members_as_percent_of_their_mean_size": 111.8}}}]}